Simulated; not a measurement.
{"formula": "Y3Ge5", "space_group": "Fdd2", "property": "plasma frequency and Fermi velocity", "method": {"name": "r²SCAN", "program": "The DFT code and BoltzTraP2 26.3.1", "known_error": "In our tests on 28 metals, its plasma frequencies missed the measured ones by 13% in the median and were mostly too high, most of all in the magnets Fe and FeSn, at 1.7 and 2.6 times the measured."}, "notes": ["BoltzTraP2 interpolated the bands from 790 irreducible k-points. The sums over the Fermi surface are at 300 K, without spin–orbit coupling. The plasma frequency is Drude's, unscreened. All electrons are taken to have one mean free path λ, which isn't calculated. Correlations that make electrons heavier are left out."], "caution": "The crystal's structure or ground state is in some doubt; see the notes after the results.", "structure": {"cell": {"a": 5.77, "b": 17.347, "c": 13.751}, "sites": [["Y", "8a", 0, 0, 0], ["Y", "16b", 0.0112, 0.1675, 0.5075], ["Ge", "8a", 0, 0, 0.444], ["Ge", "16b", -0.0025, 0.1627, 0.0864], ["Ge", "16b", 0.0569, 0.1845, 0.9057]], "relaxed_in": "r²SCAN", "starting_structure": "a calculated one from the Materials Project"}, "values": {"plasma_frequency_eV": 2.64, "rms_fermi_velocity_1e5_m_per_s": 3.88, "resistivity_times_mean_free_path_1e-16_ohm_m2": 31.8, "lowest_plasma_frequency_eV": 1.74, "highest_plasma_frequency_eV": 3.54, "resistivity_times_mean_free_path_along_best_axis_1e-16_ohm_m2": 19.6, "resistivity_times_mean_free_path_along_worst_axis_1e-16_ohm_m2": 60.1}, "ground_state": {"method": "r²SCAN", "program": "dft", "energy_above_hull_meV_per_atom": 0, "magnetic_order": "none"}, "notes_on_the_results": {"notes": ["The plasma frequency is 3.54 eV along b, 2.32 along a and 1.74 along c, with a root mean square of 2.64.", "The resistivity times λ is 19.6 × 10⁻¹⁶ Ω m² along b, 37.5 along a and 60.1 along c, with a harmonic mean of 31.8.", "The remaining notes are on the crystal's structure and ground state.", "Learned potentials relaxed some other structures of this formula and put them higher, and DFT didn't calculate them, so one may still be lower."]}, "run_times": {"this_property": ["r²SCAN single point with band energies, 7 runs (16 atoms, 160 k-points): from 40 s (bands at 51 k-points) to 4.2 min (bands at 790 k-points) on 16 vCPUs, summing to 14 min.", "BoltzTraP2, band interpolation and Boltzmann transport, 4 runs (16 atoms, 6 bands): from 3 s (313 irreducible k-points) to 6 s (790 irreducible k-points) on 4 vCPUs (Intel Xeon), summing to 18 s.", "Together these used 3.7 vCPU-hours."]}}